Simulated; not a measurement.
{"title": "On MgF₂(110), one Mg atom takes 2 OiPr in exchange for the surface's halide", "sort": "ligand exchange", "process": "A model of a step in thermal atomic layer etching. Materials and reagents are varied systematically, so this pair needn't be a known or workable etch.", "surface": "MgF₂(110). The reacting atom is one of the top Mg atoms, chosen for its low coordination. It starts with 5 F as neighbours, of which no F is terminal.", "notation": "Each energy is that of its equation's right side less the left, so it's negative where energy is released. What isn't in square brackets is a gas. OiPr is isopropoxide.", "series": [{"series": "On fluorides and fluorinated surfaces, a metal atom takes 2 OiPr in exchange for the surface's halide", "what_changes": "the surface", "here": "MgF₂(110)"}, {"series": "On MgF₂(110), one Mg atom takes 2 of an anionic ligand in exchange for the surface's halide", "what_changes": "the ligand", "here": "OiPr"}, {"series": "On MgF₂(110), one Mg atom takes one OiPr after another", "what_changes": "their number", "here": 2}, {"series": "On fluorides and fluorinated surfaces, a metal atom takes as many OiPr as its valence", "what_changes": "the surface", "here": "MgF₂(110)"}], "method": {"slab": "The slab was cut from the crystal, at r²SCAN+rVV10's lattice, as a stoichiometric and nonpolar one whose ending the learned potential PET-MAD chose. Both its sides were relaxed in r²SCAN+rVV10 before its lowest atoms were held. For this record DFT relaxed all but the 40 held atoms of the slab's 144 (Mg₄₈F₉₆), in a periodic cell of 13.02 by 13.78 Å at 62° (1.58 nm²) that is 30 Å high.", "dft": "Plane-wave PAW DFT in our DFT code, with a cutoff of 570 eV (around which the plane waves fade out), the Γ point alone, Gaussian smearing of 0.02 eV and a dipole correction. Each gas is one molecule in a box, at the same cutoff. Structures were converged on r²SCAN+rVV10's own forces, to 0.03 eV/Å unless a doubt says otherwise, by our optimiser, in which a learned potential only chooses the next point. Each energy is then a single point with a search for lower electronic states, magnetic ones included. The values in HSE06-D3(BJ), rev-vdW-DF2, RPBE and ωB97M-V are such single points on r²SCAN+rVV10's structures, and not those methods' own minima or saddles. RPBE has no dispersion term, so can put a state that dispersion binds, as it does a large adsorbed molecule, far too high.", "search": "Each changed surface was searched with the potential PET-MAD-S 1.6, learned from r²SCAN without spin, with D3(BJ) added, in 144 to 528 relaxations from random starts, short hot dynamics, ligands placed anew and hops of anions. Only forms in which every ligand is whole and bonded to the reacting atom, and no other metal atom has moved by over 1.6 Å, were counted. Those counts include a deeper search, from new starts and with more moves of anions, for the surface with 2 OiPr on its Mg atom and 2 F fewer and the surface without its Mg atom and 2 F. The vacancy was also searched without the limit on moves. Molecules' shapes and spins were searched with the learned potential OrbMol-v2. DFT relaxed the lowest one or few of each, and its own lowest is given. A lower form may exist.", "crystal": "The bulk crystal is MgF₂ in the space group P4_2/mnm, relaxed in r²SCAN+rVV10, with a 5×5×7 mesh of k-points."}, "known_errors": ["This sort missed our check against the temperatures at which chlorosilanes and TiCl₄ begin to etch fluoride powders, which tests only an order. Over 17 cases, the energy of an atom's whole removal from one flat face in r²SCAN+rVV10 put 28 of 38 like pairs (74%) in the measured order, where the mark was 75% and chance gives 50%. Those cases rest on seven slabs, and no other ligand or sort of surface was tested.", "A search with twice the effort and another seed led DFT to a form of one of the changed surfaces over 0.1 eV lower in 11 of 46 repeated cases (by up to 1.33 eV). Those repeats were made without any deeper search. On halides, slabs with 1.5 to 2.1 times the atoms changed 12 cases' energies by 0.076 eV on average (2.1% of their mean size), and by at most 0.22. VASP, on the same structures and where it found the same total moments, changed 26 cases' energies by 0.035 eV on average (1.3% of their mean size), and by at most 0.18. A finer k-mesh changed 24 cases' energies by 0.007 eV on average (0.2% of their mean size), and by at most 0.08.", "With two or more ligands on the atom, one search alone can miss a far lower form. ", "Molecules and crystals passed our check of the changes between like cases, against measured or tabulated enthalpies, which include the vibrations that these energies lack. r²SCAN+rVV10's mean errors, with their shares of the enthalpies' mean size, were 0.17 eV (5%) for 19 sublimations of halides, 0.10 eV (9%) for 13 gaseous dimers and adducts, 0.31 eV (33%) for 9 gas reactions that each exchange two to four F for Cl (half of it from InF₃ alone) and 0.33 eV (35%) for 4 reactions that form gaseous acetylacetonates. In the first two groups its values mostly lie above the enthalpies. On r²SCAN+rVV10's structures the four shares were 4, 8, 50 and 52% in HSE06-D3(BJ); 11, 10, 39 and 46% in rev-vdW-DF2; 43, 42, 41 and 53% in RPBE; 4, 5, 35 and 24% in ωB97M-V.", "Energies are electronic ones, extrapolated to no smearing, with no zero-point, thermal or entropy terms and no spin–orbit coupling. They hold for this slab and coverage, and the slab's size wasn't varied for this case.", "These are differences between minima. No barrier was calculated, nor any decomposition of the ligands, and each gas is the one written molecule, though some would condense or form larger ones."], "values": [{"quantity": "energy to take up the last ligand from its acid", "definition": "[the surface with 1 OiPr on its Mg atom and 1 F fewer] + iPrOH → [the surface with 2 OiPr on its Mg atom and 2 F fewer] + HF", "eV": {"r²SCAN+rVV10": 1.23, "HSE06-D3(BJ)": 1.14, "rev-vdW-DF2": 1.22, "RPBE": 1.91, "ωB97M-V": 1.16}, "agreement": "The 4 methods with dispersion agree on the sign, and span 0.09 eV, or 7% of r²SCAN+rVV10's value. RPBE, without dispersion, has the same sign as r²SCAN+rVV10."}, {"quantity": "energy for the atom to leave with its ligands", "definition": "[the surface with 2 OiPr on its Mg atom and 2 F fewer] → [the surface without its Mg atom and 2 F] + Mg(OiPr)₂", "eV": {"r²SCAN+rVV10": 5.97, "HSE06-D3(BJ)": 5.8, "rev-vdW-DF2": 5.13, "RPBE": 2.78, "ωB97M-V": 5.82}, "agreement": "The 4 methods with dispersion agree on the sign, and span 0.84 eV, or 14% of r²SCAN+rVV10's value. RPBE, without dispersion, has the same sign as r²SCAN+rVV10."}, {"quantity": "energy for the atom to leave as its plain halide", "definition": "[the starting surface] → [the surface without its Mg atom and 2 F] + MgF₂", "eV": {"r²SCAN+rVV10": 6.21, "HSE06-D3(BJ)": 5.95, "rev-vdW-DF2": 5.42, "RPBE": 4.37, "ωB97M-V": 5.95}, "agreement": "The 4 methods with dispersion agree on the sign, and span 0.79 eV, or 13% of r²SCAN+rVV10's value. RPBE, without dispersion, has the same sign as r²SCAN+rVV10."}, {"quantity": "energy of the whole removal from this site", "definition": "[the starting surface] + 2 iPrOH → [the surface without its Mg atom and 2 F] + Mg(OiPr)₂ + 2 HF", "eV": {"r²SCAN+rVV10": 7.54, "HSE06-D3(BJ)": 7.22, "rev-vdW-DF2": 6.75, "RPBE": 5.81, "ωB97M-V": 7.27}, "agreement": "The 4 methods with dispersion agree on the sign, and span 0.79 eV, or 10% of r²SCAN+rVV10's value. RPBE, without dispersion, has the same sign as r²SCAN+rVV10."}, {"quantity": "energy of the vacancy's healing", "definition": "[the surface without its Mg atom and 2 F] → [the surface without its Mg atom and 2 F, with its other metal atoms free to change sites]", "eV": {"HSE06-D3(BJ)": -0.99, "rev-vdW-DF2": -1.0, "RPBE": -0.99, "ωB97M-V": -1.03}}, {"quantity": "energy of the whole removal from the bulk crystal", "definition": "[one Mg atom's share of the bulk crystal] + 2 iPrOH → Mg(OiPr)₂ + 2 HF", "eV": {"r²SCAN+rVV10": 5.7, "HSE06-D3(BJ)": 5.5, "rev-vdW-DF2": 5.15, "RPBE": 4.48, "ωB97M-V": 5.49}, "agreement": "The 4 methods with dispersion agree on the sign, and span 0.55 eV, or 10% of r²SCAN+rVV10's value. RPBE, without dispersion, has the same sign as r²SCAN+rVV10."}], "notes": ["In the search for the surface with 2 OiPr on its Mg atom and 2 F fewer, the learned potential met a form 0.77 eV below its own lowest, in which a ligand was no longer bonded to the reacting atom, and which DFT didn't calculate. That form was passed over, so the state may be metastable.", "The energies of leaving and removal are to the vacancy at the atom's own site. Adding the energy of healing gives them once its neighbours have moved."], "states": {"about": "All of these are r²SCAN+rVV10's, unless a key names another method. An atom's number is its place in the cell, and a bonded neighbour is any atom within about 1.3 times the sum of the covalent radii. A slab's gap and edges are those of the whole thin slab at its k-points, surface states and underside included, so they aren't the material's own. Where a molecule has no bound empty level, its LUMO is a state of its box. The dipole is the whole cell's, and is positive where its positive end is on top. Numbers differ from state to state. Positions are those of the reacting atom, its ligands and their bonded neighbours, or of the atoms around a vacancy, with the vacuum along +z.", "each": [{"state": "the starting surface", "formula": "Mg₄₈F₉₆", "bonded_neighbours_Å": {"Mg47": "F111 1.91, F96 1.96, F128 1.96, F121 1.96, F118 1.96"}, "bonds_that_tie_it_to_the_surface_Å": {"Mg47": [1.91, 1.96, 1.96, 1.96, 1.96]}, "bader_charges_e": {"Mg47": 1.8}, "gap_eV": {"r²SCAN+rVV10": 6.8, "HSE06-D3(BJ)": 8.13}, "band_edges_from_the_vacuum_eV": {"r²SCAN+rVV10": {"highest_filled": -9.19, "lowest_empty": -2.39}, "HSE06-D3(BJ)": {"highest_filled": -10.33, "lowest_empty": -2.2}}, "dipole_e_Å": 0.01, "positions_Å": "Mg47 3.25 3.04 13.72; F96 2.03 4.55 13.90; F111 3.25 3.04 11.81; F118 4.48 1.52 13.90; F121 4.49 4.55 13.90; F128 2.03 1.52 13.91"}, {"state": "the surface with 1 OiPr on its Mg atom and 1 F fewer", "formula": "Mg₄₈C₃H₇OF₉₅", "other_starts_relaxed_by_dft_lie_higher_by_eV": [0.34, 0.34, 0.35], "bonded_neighbours_Å": {"Mg47": "F110 1.93, F117 1.97, F120 1.98, F127 2.00, O144 2.02, C147 2.61"}, "bonds_that_tie_it_to_the_surface_Å": {"Mg47": [1.93, 1.97, 1.98, 2.0]}, "ligands'_bonds_to_metal_atoms_Å": ["OiPr: O144–Mg22 2.11, O144–Mg47 2.02, O144–Mg48 2.02"], "rise_from_its_starting_place_Å": 0.04, "bader_charges_e": {"Mg47": 1.78, "O144": -1.38, "sum over the ligands": -0.83}, "gap_eV": {"r²SCAN+rVV10": 6.0, "HSE06-D3(BJ)": 7.05}, "dipole_e_Å": 0.43}, {"state": "the surface with 2 OiPr on its Mg atom and 2 F fewer", "formula": "Mg₄₈C₆H₁₄O₂F₉₄", "other_starts_relaxed_by_dft_lie_higher_by_eV": [0.08, 0.08], "bonded_neighbours_Å": {"Mg47": "F111 1.94, F96 1.99, F118 2.00, O143 2.04, O154 2.04"}, "bonds_that_tie_it_to_the_surface_Å": {"Mg47": [1.94, 1.99, 2.0]}, "ligands'_bonds_to_metal_atoms_Å": ["OiPr: O143–Mg20 2.15, O143–Mg46 2.04, O143–Mg47 2.04", "OiPr: O154–Mg36 2.15, O154–Mg47 2.04, O154–Mg48 2.04"], "rise_from_its_starting_place_Å": 0.09, "bader_charges_e": {"Mg47": 1.78, "O143": -1.37, "O154": -1.37, "sum over the ligands": -1.68}, "gap_eV": {"r²SCAN+rVV10": 5.93, "HSE06-D3(BJ)": 6.97}, "band_edges_from_the_vacuum_eV": {"r²SCAN+rVV10": {"highest_filled": -7.55, "lowest_empty": -1.62}, "HSE06-D3(BJ)": {"highest_filled": -8.39, "lowest_empty": -1.42}}, "dipole_e_Å": 0.65, "positions_Å": "Mg20 0.04 1.52 14.03; Mg36 6.47 4.55 14.04; Mg46 3.27 0.01 13.76; Mg47 3.25 3.04 13.81; Mg48 3.24 6.06 13.76; F96 1.96 4.55 13.74; F111 3.25 3.04 11.86; F118 4.55 1.52 13.74; O143 2.13 1.51 14.54; C144 2.55 1.42 15.95; C145 2.93 0.00 16.34; C146 1.53 1.97 16.93; H147 3.47 2.02 16.05; H148 2.09 -0.68 16.19; H149 3.20 -0.02 17.40; H150 3.84 -0.37 15.84; H151 0.64 1.35 16.94; H152 1.23 2.99 16.70; H153 1.98 1.95 17.93; O154 4.39 4.56 14.54; C155 3.96 4.65 15.95; C156 3.58 6.07 16.34; C157 4.98 4.10 16.93; H158 3.04 4.05 16.05; H159 4.42 6.75 16.19; H160 2.67 6.44 15.84; H161 3.31 6.09 17.40; H162 5.28 3.08 16.70; H163 4.54 4.12 17.93; H164 5.88 4.72 16.94"}, {"state": "iPrOH", "formula": "C₃H₈O", "bonded_neighbours_Å": {"H1": "O2 0.96"}, "bader_charges_e": {"H1": 0.55, "O2": -1.11}}, {"state": "HF", "formula": "HF", "bonded_neighbours_Å": {"H1": "F2 0.92"}, "bader_charges_e": {"H1": 0.72, "F2": -0.72}}, {"state": "the surface without its Mg atom and 2 F", "formula": "Mg₄₇F₉₄", "other_starts_relaxed_by_dft_lie_higher_by_eV": [0.09, 0.3], "bonded_neighbours_Å": {"F109": "Mg31 1.88, Mg29 1.89", "F94": "Mg47 1.87, Mg22 1.88", "F116": "Mg46 1.85, Mg34 1.88", "F125": "Mg20 1.86, Mg46 1.88", "Mg47": "F94 1.87, F131 1.89, F112 1.94, F97 2.03, F121 2.07", "Mg36": "F130 1.87, F131 1.88, F117 1.92, F119 2.04, F118 2.06", "Mg22": "F94 1.88, F127 1.89, F96 1.94, F126 1.98, F95 2.09", "Mg20": "F125 1.86, F133 1.90, F124 1.94, F126 1.99, F93 2.02"}, "gap_eV": {"r²SCAN+rVV10": 6.23, "HSE06-D3(BJ)": 7.53}, "dipole_e_Å": 0.28, "positions_Å": "Mg20 -0.02 1.34 13.72; Mg22 0.05 4.73 13.71; Mg36 6.48 4.38 13.76; Mg47 3.29 5.99 13.79; F94 1.91 4.73 13.98; F109 3.29 3.06 11.81; F116 4.62 1.34 13.96; F125 1.82 1.34 13.99"}, {"state": "Mg(OiPr)₂", "formula": "MgC₆H₁₄O₂", "bonded_neighbours_Å": {"Mg1": "O2 1.76, O13 1.76"}, "bader_charges_e": {"Mg1": 1.76, "O2": -1.46, "O13": -1.46}, "homo_lumo_gap_eV": {"r²SCAN+rVV10": 4.58, "HSE06-D3(BJ)": 5.29}, "positions_Å": "Mg1 10.47 9.49 9.03; O2 11.63 8.21 9.34; C3 12.65 7.31 9.64; C4 12.95 7.32 11.13; C5 13.89 7.64 8.82; H6 12.32 6.30 9.36; H7 12.05 7.08 11.70; H8 13.30 8.31 11.44; H9 13.72 6.59 11.39; H10 14.26 8.64 9.09; H11 13.66 7.63 7.76; H12 14.69 6.92 9.01; O13 9.31 10.78 8.72; C14 8.28 11.67 8.43; C15 7.11 11.45 9.39; C16 7.84 11.52 6.98; H17 8.65 12.70 8.57; H18 6.71 10.45 9.26; H19 7.44 11.57 10.42; H20 6.31 12.17 9.20; H21 8.68 11.67 6.31; H22 7.06 12.24 6.72; H23 7.44 10.51 6.81"}, {"state": "MgF₂", "formula": "MgF₂", "bonded_neighbours_Å": {"Mg1": "F3 1.74, F2 1.74"}, "bader_charges_e": {"Mg1": 1.78, "F3": -0.89}}, {"state": "the surface without its Mg atom and 2 F, with its other metal atoms free to change sites", "formula": "Mg₄₇F₉₄", "bonded_neighbours_Å": {"Mg22": "F95 1.91, F110 1.92, F120 1.97, F117 1.98, F127 1.99", "F110": "Mg22 1.92, Mg29 1.98, Mg31 1.99", "F117": "Mg46 1.95, Mg22 1.98, Mg34 2.05", "F95": "Mg22 1.91, Mg47 1.91", "F127": "Mg46 1.99, Mg22 1.99, Mg20 2.01", "F120": "Mg22 1.97, Mg47 1.97, Mg36 1.98", "Mg20": "F94 1.87, F133 1.90, F126 1.96, F93 2.01, F127 2.01", "Mg24": "F97 1.87, F128 1.90, F100 1.96, F99 2.01, F98 2.01"}, "gap_eV": {"r²SCAN+rVV10": 6.66, "HSE06-D3(BJ)": 7.96}, "dipole_e_Å": 0.46}]}, "run_times": ["r²SCAN+rVV10 relaxation in our DFT code, with the learned potential PET-MAD choosing the steps, 12 runs (141 to 164 atoms): 34 to 240 s each on 16 vCPUs (AMD EPYC, Intel Xeon).", "r²SCAN+rVV10 single point in our DFT code, with a search for lower electronic states, 12 runs (141 to 164 atoms): 56 to 324 s each on 16 vCPUs (AMD EPYC, Intel Xeon).", "search for low forms with the learned potential PET-MAD and D3(BJ), 7 runs (141 to 164 atoms): 1,736 to 5,517 s each on 16 vCPUs (AMD EPYC, Intel Xeon).", "search for low forms with the learned potential PET-MAD and D3(BJ) (144 atoms): 3,133 s on 32 vCPUs (AMD EPYC).", "rev-vdW-DF2 single point in our DFT code, with a search for lower electronic states, 5 runs (141 to 164 atoms): 37 to 134 s each on 16 vCPUs (AMD EPYC, Intel Xeon 6975P-C).", "RPBE single point in our DFT code, with a search for lower electronic states, 5 runs (141 to 164 atoms): 31 to 203 s each on 16 vCPUs (AMD EPYC, Intel Xeon).", "HSE06-D3(BJ) single point in our DFT code, with a search for lower electronic states, 2 runs (144 to 164 atoms): 17 to 18 s each on one H100.", "ωB97M-V single point in our DFT code, with a search for lower electronic states, 3 runs (141 to 144 atoms): 32 to 34 s each on one H200.", "HSE06-D3(BJ) single point in our DFT code, with a search for lower electronic states (154 atoms): 896 s on 16 vCPUs (Intel Xeon).", "ωB97M-V single point in our DFT code, with a search for lower electronic states (154 atoms): 1,266 s on 16 vCPUs (AMD EPYC).", "ωB97M-V single point in our DFT code, with a search for lower electronic states (164 atoms): 46 s on one H100.", "search for a molecule's low forms with the learned potential OrbMol-v2, 4 runs (2 to 23 atoms): 16 to 59 s each on 8 vCPUs (AMD EPYC).", "r²SCAN+rVV10 relaxation of a molecule in our DFT code, with the learned potential OrbMol-v2 choosing the steps, 4 runs (2 to 23 atoms): 12 to 56 s each on 16 vCPUs (AMD EPYC).", "r²SCAN+rVV10 single point of a molecule in our DFT code, with a search for lower electronic states, 3 runs (2 to 12 atoms): 31 to 40 s each on 8 vCPUs (AMD EPYC).", "rev-vdW-DF2 single point of a molecule in our DFT code, with a search for lower electronic states, 3 runs (2 to 12 atoms): 17 to 24 s each on 8 vCPUs (AMD EPYC).", "RPBE single point of a molecule in our DFT code, with a search for lower electronic states, 3 runs (2 to 12 atoms): 9 to 14 s each on 8 vCPUs (AMD EPYC).", "HSE06-D3(BJ) single point of a molecule in our DFT code, with a search for lower electronic states, 3 runs (2 to 12 atoms): 19 to 32 s each on 8 vCPUs (AMD EPYC).", "a run of our DFT code that needed more memory (12 atoms): 41 s on 8 vCPUs (AMD EPYC).", "ωB97M-V single point of a molecule in our DFT code, with a search for lower electronic states (12 atoms): 16 s on one H200.", "ωB97M-V single point of a molecule in our DFT code, with a search for lower electronic states, 2 runs (2 to 3 atoms): 62 to 66 s each on 8 vCPUs (AMD EPYC).", "HSE06-D3(BJ) single point in our DFT code, with a search for lower electronic states, 2 runs (141 atoms): 14 to 17 s each on one H200.", "r²SCAN+rVV10 single point of a molecule in our DFT code, with a search for lower electronic states (23 atoms): 65 s on 16 vCPUs (Intel Xeon 6975P-C).", "rev-vdW-DF2 single point of a molecule in our DFT code, with a search for lower electronic states (23 atoms): 49 s on 16 vCPUs (Intel Xeon).", "RPBE single point of a molecule in our DFT code, with a search for lower electronic states (23 atoms): 46 s on 16 vCPUs (Intel Xeon).", "HSE06-D3(BJ) single point of a molecule in our DFT code, with a search for lower electronic states (23 atoms): 12 s on one H100.", "ωB97M-V single point of a molecule in our DFT code, with a search for lower electronic states (23 atoms): 20 s on one H100.", "r²SCAN+rVV10 single point of the bulk crystal in our DFT code, with a search for lower electronic states (6 atoms): 4 s on 16 vCPUs (AMD EPYC).", "rev-vdW-DF2 single point of the bulk crystal in our DFT code, with a search for lower electronic states (6 atoms): 4 s on 16 vCPUs (AMD EPYC).", "RPBE single point of the bulk crystal in our DFT code, with a search for lower electronic states (6 atoms): 3 s on 16 vCPUs (AMD EPYC).", "HSE06-D3(BJ) single point of the bulk crystal in our DFT code, with a search for lower electronic states (6 atoms): 53 s on 16 vCPUs (AMD EPYC).", "ωB97M-V single point of the bulk crystal in our DFT code, with a search for lower electronic states (6 atoms): 18 s on one H200."]}